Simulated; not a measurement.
{"formula": "Hf5Si3", "space_group": "P6_3/mcm", "property": "orbital make-up of the electronic states", "method": {"name": "r²SCAN, with Löwdin's projections of the states", "program": "our DFT code", "known_error": "In our tests on 61 crystals, our DFT code and VASP agreed within 0.05 eV on a centre and 1 point on a share nine times in ten, but another choice of orbitals often changes a share by 10 to 60% of itself, and typically moves a centre by 0.1 eV, or by 0.3 for an early metal's d and 0.7 for a metal's p."}, "notes": ["Our DFT code projects the states on free atoms' orbitals, made orthogonal by Löwdin's method, and our own script averages over energy, so counts and shares are approximate.", "A shell's centre is the mean energy of the middle 80% of its filled states, over all its element's atoms, and its marks are the means around their 10% and 90% points. Its count includes its share of the bonds, so a formally empty shell has one too.", "Energies are from the Fermi level, and states are counted down to −17 eV. A shell may have gaps between its marks, so its centre is a mean and needn't be a level. Weight in a distant band can pull a mark far out, and the centre too.", "Densities of states are of both spins, and are converged to about 5%, except beside narrow peaks and in dips. Those at the Fermi level are averaged over about 0.1 eV, so beside a steep edge they take in its tail.", "The rest of the states lies in shells that aren't named, such as most elements' outer s, or in no orbital, as between the atoms. Most metals' empty p shells aren't projected on, so their neighbours' counts and shares take in part of that weight.", "These states are calculated without spin–orbit coupling, which would split Hf 5d."], "structure": {"cell": {"a": 7.86, "c": 5.485}, "sites": [["Hf", "4d", "1/3", "2/3", 0], ["Hf", "6g", 0.2529, 0, 0.25], ["Si", "6g", 0.6094, 0, 0.25]], "relaxed_in": "r²SCAN", "starting_structure": "a calculated one from the Materials Project"}, "values": {"filled_shells": {"Hf 5d": {"electrons_per_atom": 3.2, "centre_eV": -2.29, "lower_mark_eV": -6.4, "upper_mark_eV": -0.5}, "Si 3p": {"electrons_per_atom": 3.0, "centre_eV": -3.21, "lower_mark_eV": -5.6, "upper_mark_eV": -1.6}}, "states_at_the_fermi_level_per_eV_per_atom": 0.36, "mean_states_per_eV_per_atom_in_ranges_from_the_fermi_level": {"−1.5 to 0 eV": 0.61, "−0.3 to 0 eV": 0.41, "0 to 0.3 eV": 0.43, "0 to 1.5 eV": 0.57}, "shares_at_the_fermi_level_percent": {"Hf 5d": 86, "Si 3p": 7, "the rest": 7}, "states_at_the_fermi_level_per_eV_per_atom_of_its_element": {"Hf 5d": 0.5, "Si 3p": 0.071}}, "ground_state": {"method": "r²SCAN", "program": "our DFT code", "energy_above_hull_meV_per_atom": 38, "magnetic_order": "none"}, "notes_on_the_results": {"notes": ["Within 1.5 eV of the Fermi level the density of states, per eV and atom and averaged over about 0.1 eV, is highest (1.00) at −1.35 eV. It stays above half of that from −1.63 to −0.53 eV. Within 1.5 eV of the Fermi level it is lowest (0.35) at +1.35 eV."]}, "run_times": {"this_property": ["Our DFT code, r²SCAN single point with density of states (16 atoms, 175 k-points, 1,200-point k-mesh for the density of states): 26 s on 16 vCPUs (AMD EPYC)."]}}